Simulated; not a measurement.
{"material": "amorphous SiO₂/largely crystalline HfO₂ with an oxide layer of 75% Dy and 25% Cs", "family": "dipole layers between amorphous silica and largely crystalline hafnia", "design": {"dopant": "Dy", "codopant": "Cs", "share": 25}, "added_cations_1e14_per_cm2": {"Cs": 1.81, "Dy": 5.44}, "method": "Learned potentials made this structure. NEP89 quenched the two films, and PET-MAD relaxed them, and then, with every mass set to 25 u, melted the middle of the stack at 5000 K, held it at 3200 K for 4.5 ps, cooled it to 1400 K in 9 ps and then to 100 K, and relaxed it. r²SCAN in our DFT code at 500 eV (PAW, Γ point, dipole correction) then relaxed it for up to 12 steps, towards 0.12 eV/Å. Atoms tagged 0 stayed where the potentials put them, and those tagged 2 moved as one body. The undoped stacks' and crystalline oxides' values were calculated beforehand in our DFT code, with the same PAW files. A threshold shift is the vacuum step of a blank, which is the same stack with a layer of HfO₂, less this stack's. The learned potential is poor for open 4f shells, so it melted Y in place of Dy, and only the DFT relaxation tells the two apart. There Dy is trivalent, with its 4f electrons held in the core, so their levels are left out of the gap.", "check_against_measurements": "This method missed its check: for six elements, differences between mean shifts were 0.32 V off, where 0.25 was allowed and predicting no change gives 0.44. That supports a large change's direction, and not its size. The other quantities are unchecked. No measured shift was compared for Cs. Measured with Dy alone, in other stacks: about −0.25 V from a 1 nm cap, of which an unknown share reached the interface (Van Elshocht et al., Journal of Vacuum Science and Technology B 27, 209, 2009).", "limits": "There is no silicon channel, gate metal or fixed charge, and the layer was put at the interface by hand. The potentials have no explicit long-range electrostatics. PET-MAD's energies favour large dipoles more than r²SCAN's do, so it probably exaggerates differences between layers. The slab's free faces can set its gap. The melt's height is fixed by an assumed volume for each oxide, which the added thickness mostly repeats.", "note": "This is one small glass. Its step scatters from glass to glass by 0.6 to 1.2 V, depending on the layer, so only the mean of many is a prediction. A state's shares are as our DFT code divides it among the atoms, and another division would give other shares.", "caution": "Some of these results are doubtful; see the notes after them.", "zero_of_the_shifts": "The blank only adds HfO₂ to HfO₂, which should shift nothing, yet its vacuum step lies 0.26 ± 0.05 V from that of the stack with no layer, for an unknown cause. So the zero of these shifts is unsure by about that much, and those from the blank were mostly more negative than the measured ones.", "threshold_shift_of_all_cells_V": {"mean": -0.76, "standard_error": 0.079, "cells": 125, "mean_from_the_stack_with_no_layer": -0.489}, "r2SCAN": {"vacuum_step_hafnia_less_silica_eV": -1.294, "slab_gap_eV": 4.351, "highest_filled_state_shares": {"Si": 0.0, "O": 0.94, "Hf": 0.03, "Dy": 0.02, "Cs": 0.0}, "lowest_empty_state_shares": {"Si": 0.0, "O": 0.4, "Hf": 0.59, "Dy": 0.0, "Cs": 0.0}, "threshold_shift_V": -0.312, "largest_force_left_eV_per_angstrom": 0.11, "dopants": {"Cs": {"effective_coordination_number": 8.42, "oxygen_bond_angstrom": 3.332, "share_of_its_oxygens_on_Si": 0.79, "share_of_its_oxygens_on_Hf": 0.16}, "Dy": {"effective_coordination_number": 5.19, "oxygen_bond_angstrom": 2.251, "share_of_its_oxygens_on_Si": 0.35, "share_of_its_oxygens_on_Hf": 0.65}}, "Si_O_Si_bridges": 44, "oxygens_on_one_Si": 8, "O_O_bonds": 0}, "structure_from_the_learned_potentials": {"cell_angstrom": [10.5, 10.5, 30.0], "elements": "Si Si O O Si O O Si O Si Si Si O O O O Si Si O O O O Si O O O O O Si O Si O O O O O Si O Si O Si O O O O O O O O O Si O Si Si Si Si O Si O O O O O Si Si O O O O O O Si O Hf O Hf O O O O O O O O O Hf O Hf Hf O O O O O O Hf Hf O Hf Hf O O O O O O Hf Hf O Hf Hf Hf O O Hf O Hf O O Hf O Hf O O Hf Hf O Hf O O O O O O Hf O O O O Hf O Hf O O O O Dy Dy Dy O Cs O O O O O O Dy Dy Cs Dy O", "tags": "011000010001101000101101010110100101011010111000000101110001111011010101222121111121211212211212111121122221112122212222222212112221112211221111111111111111111111", "positions_angstrom": [[4.136, 7.156, 6.521], [7.106, 9.56, 12.523], [7.582, 2.656, 11.316], [8.192, 3.64, 8.839], [0.783, 10.255, 6.173], [3.46, 0.611, 9.205], [5.888, 6.121, 8.739], [1.83, 8.495, 12.157], [10.328, 5.417, 8.118], [1.398, 2.364, 6.666], [1.23, 7.497, 6.092], [7.961, 8.204, 14.847], [8.208, 9.175, 11.341], [1.045, 3.868, 6.242], [1.087, 0.64, 10.263], [9.166, 0.664, 9.038], [3.33, 0.616, 7.597], [4.938, 7.411, 9.136], [1.976, 9.121, 13.608], [4.761, 0.127, 7.058], [4.591, 0.74, 14.112], [7.15, 8.185, 13.406], [5.347, 4.935, 7.717], [3.164, 0.769, 11.876], [4.253, 4.158, 8.626], [5.597, 9.921, 11.95], [7.31, 9.97, 7.274], [1.351, 6.303, 9.956], [9.453, 8.126, 11.243], [4.71, 5.647, 6.402], [8.627, 3.47, 10.391], [0.608, 2.029, 8.047], [0.932, 1.259, 5.537], [2.678, 9.054, 10.843], [3.703, 7.352, 8.08], [3.034, 4.571, 11.049], [5.804, 9.42, 7.342], [5.677, 4.402, 10.979], [9.709, 5.322, 12.516], [8.168, 1.87, 6.892], [0.006, 1.48, 9.431], [9.794, 10.191, 6.769], [7.493, 0.292, 13.491], [5.206, 2.082, 11.945], [2.2, 6.912, 12.304], [0.265, 6.257, 5.648], [1.03, 7.616, 7.721], [5.348, 8.243, 6.274], [2.071, 10.156, 7.191], [5.714, 8.797, 8.846], [7.937, 3.423, 7.266], [10.046, 2.664, 10.42], [8.584, 0.428, 7.516], [2.614, 0.136, 10.499], [4.384, 4.933, 10.197], [1.86, 5.665, 11.331], [6.418, 3.913, 7.089], [10.377, 4.962, 6.555], [2.784, 7.264, 5.664], [4.334, 6.62, 10.431], [0.312, 8.889, 11.649], [8.83, 4.827, 11.221], [9.531, 4.811, 14.007], [0.256, 6.779, 8.886], [4.68, 0.677, 12.52], [9.456, 6.924, 12.338], [2.973, 2.084, 6.968], [9.59, 7.576, 9.688], [0.846, 8.879, 5.322], [0.736, 4.828, 12.122], [8.918, 4.305, 6.311], [6.246, 3.29, 12.038], [3.523, 0.307, 24.614], [10.143, 7.304, 23.151], [6.009, 2.055, 22.851], [8.777, 5.593, 20.499], [6.006, 5.554, 22.858], [4.723, 7.165, 21.036], [8.966, 2.542, 18.912], [7.106, 4.881, 19.543], [6.918, 1.336, 17.394], [1.168, 4.302, 16.756], [0.758, 9.053, 22.858], [9.777, 5.701, 18.791], [0.755, 5.555, 22.864], [5.21, 8.134, 16.645], [6.204, 2.176, 19.797], [2.23, 2.055, 24.243], [8.345, 1.742, 20.549], [8.771, 3.803, 24.619], [8.732, 2.06, 22.655], [4.902, 10.276, 16.856], [9.773, 8.766, 18.847], [3.485, 2.062, 22.659], [2.106, 9.284, 19.191], [10.142, 3.804, 23.148], [3.986, 2.237, 20.514], [0.826, 7.112, 16.959], [0.719, 7.426, 19.144], [7.028, 3.314, 18.005], [6.008, 9.054, 22.855], [7.408, 10.429, 19.977], [1.532, 0.204, 16.419], [3.483, 9.052, 22.662], [3.521, 3.804, 24.617], [8.729, 5.554, 22.662], [2.229, 5.553, 24.247], [2.943, 10.21, 17.591], [3.137, 8.318, 16.788], [8.78, 9.012, 20.472], [2.228, 9.053, 24.246], [3.577, 8.826, 20.539], [8.771, 0.307, 24.609], [8.77, 7.304, 24.621], [7.478, 9.053, 24.244], [10.048, 7.265, 20.984], [10.146, 0.305, 23.142], [6.33, 3.803, 24.669], [3.48, 5.554, 22.661], [7.48, 2.055, 24.239], [3.52, 7.304, 24.616], [4.896, 0.305, 23.144], [6.332, 0.306, 24.669], [1.08, 3.803, 24.675], [3.15, 5.418, 20.506], [7.478, 5.553, 24.246], [4.226, 5.751, 18.837], [5.986, 6.6, 19.433], [1.083, 0.305, 24.669], [1.08, 7.306, 24.678], [6.33, 7.305, 24.671], [2.365, 3.367, 20.152], [4.513, 0.231, 21.001], [3.852, 1.247, 18.715], [4.892, 3.804, 23.143], [8.732, 9.05, 22.661], [4.654, 6.437, 15.7], [2.216, 7.301, 20.696], [0.758, 2.056, 22.855], [4.892, 7.302, 23.145], [9.755, 3.848, 21.003], [5.794, 0.378, 18.757], [7.533, 7.365, 20.495], [4.696, 4.003, 21.074], [4.974, 8.841, 18.968], [9.736, 0.344, 21.018], [6.451, 5.086, 15.361], [0.513, 3.732, 18.856], [0.994, 8.851, 15.501], [8.024, 6.692, 15.387], [10.181, 1.165, 13.169], [6.342, 3.848, 13.535], [9.415, 8.884, 14.896], [5.532, 3.773, 16.845], [8.162, 4.188, 16.646], [6.822, 9.045, 15.729], [6.491, 7.047, 17.644], [9.802, 5.477, 16.145], [6.34, 0.697, 15.334], [2.902, 3.266, 14.104], [2.777, 5.857, 17.056], [1.74, 5.58, 19.036]]}, "structure_after_r2SCAN": {"cell_angstrom": [10.5, 10.5, 30.0], "elements": "Si Si O O Si O O Si O Si Si Si O O O O Si Si O O O O Si O O O O O Si O Si O O O O O Si O Si O Si O O O O O O O O O Si O Si Si Si Si O Si O O O O O Si Si O O O O O O Si O Hf O Hf O O O O O O O O O Hf O Hf Hf O O O O O O Hf Hf O Hf Hf O O O O O O Hf Hf O Hf Hf Hf O O Hf O Hf O O Hf O Hf O O Hf Hf O Hf O O O O O O Hf O O O O Hf O Hf O O O O Dy Dy Dy O Cs O O O O O O Dy Dy Cs Dy O", "tags": "011000010001101000101101010110100101011010111000000101110001111011010101222121111121211212211212111121122221112122212222222212112221112211221111111111111111111111", "positions_angstrom": [[4.136, 7.156, 6.521], [7.03, 9.512, 12.413], [7.596, 2.653, 11.307], [8.192, 3.64, 8.839], [0.783, 10.255, 6.173], [3.46, 0.611, 9.205], [5.888, 6.121, 8.739], [1.794, 8.49, 12.129], [10.328, 5.417, 8.118], [1.398, 2.364, 6.666], [1.23, 7.497, 6.092], [7.798, 8.115, 14.718], [8.166, 9.152, 11.266], [1.045, 3.868, 6.242], [1.057, 0.604, 10.231], [9.166, 0.664, 9.038], [3.33, 0.616, 7.597], [4.938, 7.411, 9.136], [1.906, 9.138, 13.574], [4.761, 0.127, 7.058], [4.543, 0.727, 13.99], [7.025, 8.12, 13.262], [5.347, 4.935, 7.717], [3.105, 0.774, 11.832], [4.253, 4.158, 8.626], [5.527, 9.876, 11.833], [7.31, 9.97, 7.274], [1.354, 6.319, 9.954], [9.422, 8.117, 11.2], [4.71, 5.647, 6.402], [8.631, 3.47, 10.38], [0.608, 2.029, 8.047], [0.932, 1.259, 5.537], [2.657, 9.037, 10.823], [3.703, 7.352, 8.08], [3.023, 4.579, 11.044], [5.804, 9.42, 7.342], [5.675, 4.399, 10.972], [9.676, 5.329, 12.471], [8.168, 1.87, 6.892], [-0.001, 1.485, 9.424], [9.794, 10.191, 6.769], [7.41, 0.23, 13.398], [5.197, 2.014, 11.763], [2.177, 6.913, 12.31], [0.265, 6.257, 5.648], [1.03, 7.616, 7.721], [5.348, 8.243, 6.274], [2.071, 10.156, 7.191], [5.714, 8.797, 8.846], [7.937, 3.423, 7.266], [10.055, 2.673, 10.416], [8.584, 0.428, 7.516], [2.58, 0.115, 10.464], [4.378, 4.936, 10.197], [1.849, 5.669, 11.329], [6.418, 3.913, 7.089], [10.377, 4.962, 6.555], [2.784, 7.264, 5.664], [4.341, 6.623, 10.433], [0.284, 8.875, 11.596], [8.812, 4.849, 11.169], [9.466, 4.793, 13.945], [0.256, 6.779, 8.886], [4.641, 0.653, 12.402], [9.422, 6.929, 12.311], [2.973, 2.084, 6.968], [9.563, 7.56, 9.654], [0.846, 8.879, 5.322], [0.707, 4.838, 12.096], [8.918, 4.305, 6.311], [6.212, 3.229, 11.979], [3.286, 0.237, 24.466], [9.906, 7.234, 23.002], [5.772, 1.985, 22.702], [8.564, 5.534, 20.347], [5.77, 5.484, 22.709], [4.51, 7.098, 20.883], [8.777, 2.47, 18.753], [6.893, 4.827, 19.399], [6.752, 1.279, 17.279], [0.973, 4.238, 16.636], [0.521, 8.983, 22.71], [9.568, 5.626, 18.641], [0.518, 5.486, 22.716], [5.008, 8.065, 16.463], [6.028, 2.108, 19.671], [1.993, 1.986, 24.094], [8.159, 1.69, 20.397], [8.534, 3.734, 24.471], [8.495, 1.99, 22.507], [4.74, 10.214, 16.704], [9.581, 8.697, 18.7], [3.248, 1.992, 22.51], [1.915, 9.231, 19.042], [9.906, 3.735, 22.999], [3.78, 2.172, 20.364], [0.653, 7.046, 16.845], [0.522, 7.364, 19.012], [6.829, 3.256, 17.883], [5.771, 8.984, 22.707], [7.219, 10.353, 19.811], [1.364, 0.158, 16.299], [3.246, 8.983, 22.514], [3.284, 3.734, 24.469], [8.492, 5.484, 22.514], [1.992, 5.484, 24.099], [2.784, 10.149, 17.451], [2.939, 8.266, 16.637], [8.581, 8.952, 20.321], [1.992, 8.983, 24.097], [3.37, 8.766, 20.392], [8.535, 0.237, 24.461], [8.533, 7.235, 24.472], [7.241, 8.983, 24.095], [9.838, 7.193, 20.84], [9.909, 0.235, 22.994], [6.093, 3.733, 24.52], [3.243, 5.484, 22.512], [7.243, 1.986, 24.091], [3.283, 7.234, 24.467], [4.659, 0.235, 22.996], [6.096, 0.237, 24.52], [0.843, 3.733, 24.526], [2.936, 5.352, 20.358], [7.241, 5.483, 24.097], [4.007, 5.702, 18.687], [5.776, 6.54, 19.281], [0.846, 0.236, 24.52], [0.843, 7.237, 24.53], [6.093, 7.235, 24.523], [2.155, 3.286, 19.993], [4.302, 0.165, 20.851], [3.673, 1.19, 18.565], [4.655, 3.734, 22.995], [8.495, 8.981, 22.512], [4.448, 6.357, 15.554], [2.012, 7.239, 20.547], [0.521, 1.986, 22.707], [4.656, 7.232, 22.996], [9.508, 3.764, 20.849], [5.612, 0.309, 18.626], [7.329, 7.306, 20.321], [4.477, 3.942, 20.916], [4.757, 8.795, 18.824], [9.53, 0.278, 20.872], [6.249, 5.013, 15.257], [0.311, 3.656, 18.708], [0.823, 8.791, 15.403], [7.822, 6.606, 15.255], [10.063, 1.192, 13.192], [6.257, 3.692, 13.51], [9.253, 8.787, 14.794], [5.322, 3.7, 16.735], [7.954, 4.136, 16.526], [6.651, 8.967, 15.578], [6.269, 6.988, 17.488], [9.606, 5.441, 16.07], [6.25, 0.628, 15.237], [2.78, 3.083, 14.128], [2.571, 5.799, 16.924], [1.524, 5.504, 18.911]]}, "notes_on_the_results": {"known_limit": "Where our DFT code holds a lanthanide's 4f shell in the core, it uses pslibrary's PAW files with an added f projector. That projector was set by agreement with VASP, so a repeat in VASP isn't wholly independent. "}, "run_times": ["melt and quench of 2 cells with the learned potential PET-MAD, 64 runs (162 atoms): 1,912 to 5,877 s each on 4 vCPUs (AMD EPYC, Intel Xeon).", "r²SCAN relaxation in our DFT code, 126 runs (162 atoms): 134 to 1,678 s each on 16 vCPUs (AMD EPYC, Intel Xeon).", "HSE06 single point in our DFT code, 4 runs (162 atoms): 499 to 772 s each on 16 vCPUs (AMD EPYC)."]}